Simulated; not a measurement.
{"formula": "AlH4", "space_group": "P-31m", "property": "relaxed structure and formation energy", "method": {"name": "r²SCAN+rVV10", "program": "dft", "known_error": "On layered crystals in our tests, it missed measured formation enthalpies by 0.08 eV per atom and volumes by 1.9% on average. Its competing phases and elements may have used any of our builds. Put on one zero, their energies agreed within 0.13 meV per atom in nine of ten, but about one magnetic run in fifty ended in another state."}, "notes": ["The hull is built from a list of measured and predicted phases of these elements, in the same method. Most of those were relaxed by a learned potential and then loosely by DFT, which in a few left the potential's cell as it was.", "The formation energy leaves out zero-point energy, which matters with so much hydrogen.", "A label such as H1 counts that element's sites, in the structure's order.", "The formation energy is relative to fcc Al and H₂ molecules.", "The gap in r²SCAN+rVV10 is typically 20 to 30% too narrow, by our tests."], "structure": {"cell": {"a": 4.506, "c": 6.713}, "sites": [["Al", "2c", "1/3", "2/3", 0], ["H", "2e", 0, 0, 0.4445], ["H", "6k", 0.358, 0, 0.1425]], "relaxed_in": "r²SCAN+rVV10", "before_relaxation": {"source": "a calculated one from the Alexandria database", "space_group": "C2/m", "cell": {"a": 4.479, "b": 7.792, "c": 5.819, "beta": 92.16}, "sites": [["Al", "4g", 0, 0.1664, 0], ["H", "4i", 0.1367, 0, 0.833], ["H", "4i", 0.4987, 0, 0.5646], ["H", "8j", 0.1694, 0.322, 0.8334]]}}, "values": {"formation_energy_eV_per_atom": -0.017, "energy_above_hull_meV_per_atom": 47, "cohesive_energy_eV_per_atom": 2.63, "band_gap_eV": 4.64, "gap_is_direct": false, "least_direct_gap_eV": 4.72, "density_g_per_cm3": 0.87, "volume_Å3_per_atom": 11.8, "magnetic_order": "none", "dimensions_of_bonding": 2, "is_polar": false, "nearest_neighbours_Å": {"H–H": 0.74, "Al–H": 1.74}, "neighbours": {"Al": "6 H at 1.74 Å [AlH₆ octahedron, angles 83 to 93°]", "H1": "1 H at 0.74 Å", "H2": "2 Al at 1.74 Å (97° apart)"}, "shortest_distances_of_other_pairs_Å": {"Al–Al": 2.6}, "lowest_mixture_of_other_formulas": [{"formula": "AlH3", "space_group": "R-3c", "share_of_atoms": 0.8, "formation_energy_eV_per_atom": -0.079, "structure_is_from": "the Materials Project"}, {"formula": "H2", "space_group": "I4/mmm", "share_of_atoms": 0.2, "formation_energy_eV_per_atom": -0.004, "structure_is_from": "the Materials Project"}], "energy_above_that_mixture_meV_per_atom": 47}, "notes_on_the_results": {"notes": ["DFT reaches this structure both by itself and after a learned potential has taken the relaxation's first steps. No distortion of lower symmetry was looked for, except any that an order of spins or orbitals brings, so the crystal may be unstable against one.", "The crystal's relaxation began in space group C2/m with 10 atoms in the primitive cell, and ended within 0.03 Å of the higher symmetry of space group P-31m.", "Through its 6 H, Al shares edges with 3 Al.", "The strongest bonds, judged by their lengths, form layers and separate H₂ groups, and the shortest contact between those is H–H at 2.59 Å.", "Another structure of this formula, one from Alexandria in space group C2/m, is level with the crystal, and has nearly the same volume.", "No moments survive from a start with parallel spins.", "The band gap is indirect, from a point near k = (0.64, −0.32, 0.39) to Γ. The least direct gap lies at Γ. Here k is in the reciprocal axes of the conventional cell."]}, "run_times": {"relaxation_and_ground_state": ["The learned potential PET-MAD, first guess at the structure, which DFT may not use (10 atoms): 15 s on 4 vCPUs (Intel Xeon).", "r²SCAN+rVV10 single point, 2 runs (10 atoms, spin-polarised): 7 s (100 k-points) and 8 s (75 k-points) on 4 vCPUs (Intel Xeon).", "r²SCAN+rVV10 relaxation, 3 runs (10 atoms): from 7 s (48 k-points, 2 steps) to 13 s (75 k-points, 8 steps) on 4 vCPUs (Intel Xeon), summing to 32 s.", "r²SCAN+rVV10 relaxation (10 atoms, 320 k-points, 2 steps): 9 s on 16 vCPUs (Intel Xeon).", "r²SCAN+rVV10 single point with band energies (10 atoms, 75 k-points, bands at 151 k-points): 5 s on 16 vCPUs (Intel Xeon).", "r²SCAN+rVV10 single point with band energies (10 atoms, 75 k-points, bands at 79 k-points): 7 s on 4 vCPUs (Intel Xeon).", "Together these used 8.3 vCPU-minutes."]}}